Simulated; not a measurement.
{"formula": "Dy2ReO5", "space_group": "I4/m", "property": "refractive index and optical absorption", "method": {"name": "r²SCAN by independent particles, moved to HSE06's gap, without excitons, local fields, phonons or spin–orbit coupling", "program": "our DFT code", "known_error": "We have no test with 4f electrons held in the core, and in our tests on 54 other crystals with direct gaps over 1.2 eV, it missed the refractive index measured below the gap by 3% on average."}, "notes": ["If p, d or f levels of Re form a band edge, spin–orbit coupling mixes them, which can brighten a weak or forbidden transition, though not one that parity forbids, and can shrink the spread between polarisations. The 4f electrons of Dy are held in the core, so every transition from or to them is missing, and the real crystal can absorb light below these onsets.", "The onsets share the error of HSE06's gap. In our tests on six semiconductors with 4f electrons in the core, HSE06's gap was narrower than the measured one, mostly an edge of absorption, by 0.35 eV on average and by up to 0.6.", "Coordinates of k are in the reciprocal axes of the conventional cell.", "The remaining notes are on the crystal's structure and ground state.", "Dy is calculated as trivalent, with its 4f electrons held in the core, so their moment and levels are left out. Its PAW file is pslibrary's, regenerated with an added f projector that was set by agreement with VASP.", "The gap in r²SCAN is typically 20 to 30% too narrow, by our tests.", "With spin–orbit coupling a gap in r²SCAN is usually too narrow, so it needn't be nearer the real one than the gap without.", "The ground state's values with spin–orbit coupling are our DFT code's without it, plus the changes that VASP finds in r²SCAN, since our DFT code can't add it with our PAW files that hold 4f electrons in the core."], "caution": "Some of these results are doubtful; see the notes after them.", "structure": {"cell": {"a": 8.558, "c": 5.688}, "sites": [["Dy", "8h", 0.1024, 0.3219, 0], ["Re", "4e", 0, 0, 0.3057], ["O", "4d", 0, 0.5, 0.25], ["O", "16i", 0.0988, 0.8045, 0.2395]], "relaxed_in": "r²SCAN", "starting_structure": "a guess, made by putting other elements into another crystal's structure, and relaxing or resizing it with learned potentials"}, "values": {"refractive_index_at_long_wavelengths": 2.35, "electronic_permittivity": 5.5, "refractive_index_at_589_nm": 2.56, "refractive_index_at_589_nm_by_polarisation": {"across c": 2.49, "along c": 2.68}, "birefringence_at_long_wavelengths": 0.209, "birefringence_at_589_nm": 0.192, "abbe_number": null, "onset_of_direct_absorption_at_1_per_μm_eV": 2.07, "onset_above_band_gap_eV": 0.09, "onset_of_direct_absorption_at_10_per_μm_eV": 3.75, "direct_absorption_at_589_nm_per_μm": 1.7, "efficiency_of_an_ideal_solar_cell_0.5_μm_thick_by_direct_absorption_percent": 18.4}, "ground_state": {"method": "r²SCAN", "program": "our DFT code", "energy_above_hull_meV_per_atom": 10, "magnetic_order_without_4f_moments": "none"}, "notes_on_the_results": {"notes": ["Every transition is moved up by 0.67 eV, which makes the least direct gap 2.01 eV, as in HSE06. The band gap in HSE06 is 1.99 eV, and without phonons nothing is absorbed between the two.", "The transition across r²SCAN's least direct gap, at the zone-boundary point k = (0.5, 0.5, 0.5), is weak: its Kane energy 2|p|²/m is 0.04 eV, as a mean over polarisations (0.06 across c and 0.00 along c). That is summed over the 2 transitions within about 0.03 eV of the lowest. The first transition at that point whose mean Kane energy is 1 eV or more lies 1.77 eV higher.", "Some polarisation reaches 1 per μm at 2.06 eV, and at 2.22 eV all of them do, a spread of 0.16 eV. By axis, it is first reached at 2.06 eV across c and 2.22 eV along c.", "Up to 9 eV, the mean ε₂, smoothed by 0.1 eV, has peaks of 0.52 at 2.3 eV, 0.54 at 3.0 eV, 7.8 at 3.9 eV and 5.5 at 5.9 eV.", "Light of 589 nm lies above the direct gap, so the index there is the real part of a complex one, which we haven't tested and which can change fast with the wavelength. The mean index rises by 0.0413 from 656 to 486 nm, for an Abbe number of 37.6, which doesn't count, since the crystal absorbs at or near those wavelengths.", "Sunlight (AM1.5G) offers 14.9 mA/cm² above the band gap of 1.99 eV, of which a film 500 nm thick on a mirror, with no reflection at its front, absorbs 11.9. With only the radiative loss of a perfect absorber with that gap, a film's efficiency would be 18.4%.", "Spin–orbit coupling, which is left out, narrows the least direct gap by an estimated 0.13 eV, and may move the onsets by as much.", "The remaining notes are on the crystal's structure and ground state.", "Another structure of this formula, one built by analogy in space group P4/n, lies 10 meV per atom below the crystal.", "The ground state's band edges weren't searched for again with spin–orbit coupling, so its gap with that may be too wide."]}, "run_times": {"this_property": ["Our DFT code, HSE06 single point with band energies (16 atoms, 5×5×5 k-mesh, bands at 7 k-points): 4.4 min on 16 vCPUs (AMD EPYC).", "Our DFT code, r²SCAN single point with independent-particle optics (16 atoms, 96 k-points, 48-point k-mesh for the optics, 144 bands, k·p interpolation between the k-points): 28 s on 4 vCPUs (AMD EPYC).", "Our DFT code, r²SCAN single point with independent-particle optics (16 atoms, 96 k-points, 1 k-point for the optics, 51 empty bands): 8 s on 4 vCPUs (AMD EPYC).", "Together these used 73 vCPU-minutes."]}}